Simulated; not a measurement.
{"formula": "KMnBr4", "space_group": "P-1", "property": "band gap", "method": {"name": "HSE06, without phonons or spin–orbit coupling", "program": "dft", "known_error": "We have no test on such magnets, and in our tests on 44 magnetic insulators of 3d metals HSE06 missed the measured gap by 0.7 eV on average."}, "notes": ["HSE06's band edges were sought on its k-mesh, at points where the ground state's bands lie at or near their edges, and where its own levels pointed to a narrower gap. So a place that symmetry doesn't fix is usually taken from those bands, and is only rough.", "HSE06 can hold up moments and open a false gap in a compound that is really a metal, as many with one d electron or a mixed valence are.", "Coordinates of k are in the reciprocal axes of the conventional cell.", "The remaining notes are on the crystal's structure and ground state.", "r²SCAN+U+rVV10 can choose the wrong magnetic order, or give one to a crystal that really has none.", "With a U, an order of the d orbitals can distort a crystal far more than it really does."], "caution": "The crystal's structure or ground state is in some doubt; see the notes after the results.", "structure": {"cell": {"a": 6.664, "b": 7.582, "c": 8.276, "alpha": 99.39, "beta": 102.71, "gamma": 112.91}, "sites": [["K", "2i", 0.2316, 0.1224, 0.345], ["Mn", "2i", 0.3271, 0.5938, 0.1162], ["Br", "2i", 0.0104, 0.7448, 0.0105], ["Br", "2i", 0.2523, 0.583, 0.3933], ["Br", "2i", 0.3673, 0.0623, 0.7478], ["Br", "2i", 0.3887, 0.5859, 0.8289]], "relaxed_in": "r²SCAN+U+rVV10 (U = 1.7 eV on Mn)", "starting_structure": "a calculated one from the Alexandria database"}, "values": {"band_gap_eV": 1.31, "gap_type": "indirect", "valence_top_at": "zone-boundary point k = (0.5, 0, −0.5)", "conduction_bottom_at": "near k = (0.19, −0.29, 0.01)", "least_direct_gap_eV": 1.43, "least_direct_gap_at": "near k = (0.1, −0.21, 0.01)", "sizes_of_the_largest_moments_within_atomic_spheres_μB": {"Mn": 3.96}}, "ground_state": {"method": "r²SCAN+U+rVV10", "program": "dft", "energy_above_hull_meV_per_atom": 67, "band_gap_eV": 0.52, "magnetic_order": "antiferromagnetic", "kind_of_order_is_decided_in_this_method": false}, "notes_on_the_results": {"notes": ["The remaining notes are on the crystal's structure and ground state.", "The crystal's relaxation began in space group C2/c with 12 atoms in the primitive cell, and didn't keep that symmetry.", "The magnetic order is undecided, since the lowest states are too close to rank with confidence.", "The gap depends on the order: in r²SCAN+U+rVV10 and on the same k-points, another state, with a net moment of 4.0 μB per formula unit, has a gap that is 0.21 eV narrower."]}, "run_times": {"this_property": ["HSE06 single point with band energies (12 atoms, 24 k-points, bands at 6 k-points, spin-polarised): 40 s on 16 vCPUs (AMD EPYC)."]}}